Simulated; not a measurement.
{"series": "Responses to fields and strains: Zn0.67Mg0.33O with 2n Al on cation sites and n cation vacancies, in a cell of 48 formula units, stress-free", "what_changes": "the number n", "about": "These values are gathered from the members' own records, and the series may have further members that aren't given here. A pair of members is compared in the methods that have both. The methods disagree on it if two put it in opposite orders, each by more than any stated margin, and it's otherwise too close to tell if one is within that margin. Signs are counted likewise. A percentage is null where the mean size is within the margin. Agreement between methods doesn't show that they're right.", "quantities": [{"quantity": "the wurtzite phase's static permittivity along c", "methods_and_checks": ["DFT, for one domain at 0 K, from structures that the learned potential PET-MAD proposed. Each functional has its own relaxations. Against measurements, the static permittivity of stress-free cells in r²SCAN+rVV10 had errors of +12 to +18% (2 values) in ZnO and its alloys."], "members": [{"member": "n = 0 (Zn32Mg16O48)", "r²SCAN+rVV10": 8.22, "r²SCAN": 8.32, "PBEsol": 9.02, "LDA": 8.49, "HSE06": 8.06}, {"member": "n = 1 (Zn29Mg16Al2O48)", "r²SCAN+rVV10": 8.45, "r²SCAN": 8.52, "PBEsol": 9.2, "LDA": 8.71, "HSE06": 8.28}, {"member": "n = 2 (Zn26Mg16Al4O48)", "r²SCAN+rVV10": 8.81, "r²SCAN": 8.78, "PBEsol": 9.48, "LDA": 9.05, "HSE06": 8.49}, {"member": "n = 3 (Zn23Mg16Al6O48)", "r²SCAN+rVV10": 8.67, "r²SCAN": 8.7, "PBEsol": 9.3, "LDA": 8.9, "HSE06": 8.51}], "agreement": {"margin": 0.05, "all methods": {"on_each_member's_sign": {"agree": 4, "disagree": 0}, "on_each_pair's_order": {"agree": 5, "disagree": 0, "too_close_to_tell": 1}}, "r²SCAN against r²SCAN+rVV10": {"on_each_member's_sign": {"agree": 4, "disagree": 0}, "on_each_pair's_order": {"agree": 6, "disagree": 0}, "mean_difference": 0.0425, "mean_absolute_difference_as_percent_of_the_mean_size": 0.7, "mean_absolute_difference_in_changes_between_members_as_percent_of_their_mean_size": 21.6}, "PBEsol against r²SCAN+rVV10": {"on_each_member's_sign": {"agree": 4, "disagree": 0}, "on_each_pair's_order": {"agree": 6, "disagree": 0}, "mean_difference": 0.712, "mean_absolute_difference_as_percent_of_the_mean_size": 8.3, "mean_absolute_difference_in_changes_between_members_as_percent_of_their_mean_size": 29.6}, "LDA against r²SCAN+rVV10": {"on_each_member's_sign": {"agree": 4, "disagree": 0}, "on_each_pair's_order": {"agree": 6, "disagree": 0}, "mean_difference": 0.25, "mean_absolute_difference_as_percent_of_the_mean_size": 2.9, "mean_absolute_difference_in_changes_between_members_as_percent_of_their_mean_size": 7.0}, "HSE06 against r²SCAN+rVV10": {"on_each_member's_sign": {"agree": 4, "disagree": 0}, "on_each_pair's_order": {"agree": 5, "disagree": 0, "too_close_to_tell": 1}, "mean_difference": -0.203, "mean_absolute_difference_as_percent_of_the_mean_size": 2.4, "mean_absolute_difference_in_changes_between_members_as_percent_of_their_mean_size": 24.6}}}, {"quantity": "the wurtzite phase's e33, in C/m²", "methods_and_checks": ["DFT, for one domain at 0 K, from structures that the learned potential PET-MAD proposed. Each functional has its own relaxations. Against measurements, the constants e of stress-free cells in r²SCAN+rVV10 had errors of +9 to +43% (3 values) in ZnO and its alloys."], "members": [{"member": "n = 0 (Zn32Mg16O48)", "r²SCAN+rVV10": 1.45, "r²SCAN": 1.39, "PBEsol": 1.38, "LDA": 1.45, "HSE06": 1.31}, {"member": "n = 1 (Zn29Mg16Al2O48)", "r²SCAN+rVV10": 1.49, "r²SCAN": 1.42, "PBEsol": 1.42, "LDA": 1.5, "HSE06": 1.33}, {"member": "n = 2 (Zn26Mg16Al4O48)", "r²SCAN+rVV10": 1.77, "r²SCAN": 1.64, "PBEsol": 1.66, "LDA": 1.78, "HSE06": 1.52}, {"member": "n = 3 (Zn23Mg16Al6O48)", "r²SCAN+rVV10": 1.64, "r²SCAN": 1.55, "PBEsol": 1.56, "LDA": 1.65, "HSE06": 1.47}], "agreement": {"margin": 0.015, "all methods": {"on_each_member's_sign": {"agree": 4, "disagree": 0}, "on_each_pair's_order": {"agree": 6, "disagree": 0}}, "r²SCAN against r²SCAN+rVV10": {"on_each_member's_sign": {"agree": 4, "disagree": 0}, "on_each_pair's_order": {"agree": 6, "disagree": 0}, "mean_difference": -0.0875, "mean_absolute_difference_as_percent_of_the_mean_size": 5.5, "mean_absolute_difference_in_changes_between_members_as_percent_of_their_mean_size": 20.7}, "PBEsol against r²SCAN+rVV10": {"on_each_member's_sign": {"agree": 4, "disagree": 0}, "on_each_pair's_order": {"agree": 6, "disagree": 0}, "mean_difference": -0.0825, "mean_absolute_difference_as_percent_of_the_mean_size": 5.2, "mean_absolute_difference_in_changes_between_members_as_percent_of_their_mean_size": 11.7}, "LDA against r²SCAN+rVV10": {"on_each_member's_sign": {"agree": 4, "disagree": 0}, "on_each_pair's_order": {"agree": 6, "disagree": 0}, "mean_difference": 0.0075, "mean_absolute_difference_as_percent_of_the_mean_size": 0.5, "mean_absolute_difference_in_changes_between_members_as_percent_of_their_mean_size": 2.7}, "HSE06 against r²SCAN+rVV10": {"on_each_member's_sign": {"agree": 4, "disagree": 0}, "on_each_pair's_order": {"agree": 6, "disagree": 0}, "mean_difference": -0.18, "mean_absolute_difference_as_percent_of_the_mean_size": 11.3, "mean_absolute_difference_in_changes_between_members_as_percent_of_their_mean_size": 30.6}}}, {"quantity": "the wurtzite phase's d33 with its plane clamped, in pm/V", "methods_and_checks": ["DFT, for one domain at 0 K, from structures that the learned potential PET-MAD proposed. Each functional has its own relaxations. Against measurements, the constants d of stress-free cells in r²SCAN+rVV10 had errors of +71 to +122% (2 values) in ZnO and its alloys."], "members": [{"member": "n = 0 (Zn32Mg16O48)", "r²SCAN+rVV10": 7.35, "r²SCAN": 7.04, "PBEsol": 7.26, "LDA": 7.02, "HSE06": 6.65}, {"member": "n = 1 (Zn29Mg16Al2O48)", "r²SCAN+rVV10": 8.19, "r²SCAN": 7.74, "PBEsol": 8.08, "LDA": 7.93, "HSE06": 7.19}, {"member": "n = 2 (Zn26Mg16Al4O48)", "r²SCAN+rVV10": 11.85, "r²SCAN": 10.56, "PBEsol": 11.22, "LDA": 11.48, "HSE06": 9.48}, {"member": "n = 3 (Zn23Mg16Al6O48)", "r²SCAN+rVV10": 10.63, "r²SCAN": 9.82, "PBEsol": 10.41, "LDA": 10.47, "HSE06": 9.1}], "agreement": {"margin": 0.05, "all methods": {"on_each_member's_sign": {"agree": 4, "disagree": 0}, "on_each_pair's_order": {"agree": 6, "disagree": 0}}, "r²SCAN against r²SCAN+rVV10": {"on_each_member's_sign": {"agree": 4, "disagree": 0}, "on_each_pair's_order": {"agree": 6, "disagree": 0}, "mean_difference": -0.715, "mean_absolute_difference_as_percent_of_the_mean_size": 7.5, "mean_absolute_difference_in_changes_between_members_as_percent_of_their_mean_size": 20.7}, "PBEsol against r²SCAN+rVV10": {"on_each_member's_sign": {"agree": 4, "disagree": 0}, "on_each_pair's_order": {"agree": 6, "disagree": 0}, "mean_difference": -0.262, "mean_absolute_difference_as_percent_of_the_mean_size": 2.8, "mean_absolute_difference_in_changes_between_members_as_percent_of_their_mean_size": 10.9}, "LDA against r²SCAN+rVV10": {"on_each_member's_sign": {"agree": 4, "disagree": 0}, "on_each_pair's_order": {"agree": 6, "disagree": 0}, "mean_difference": -0.28, "mean_absolute_difference_as_percent_of_the_mean_size": 2.9, "mean_absolute_difference_in_changes_between_members_as_percent_of_their_mean_size": 4.4}, "HSE06 against r²SCAN+rVV10": {"on_each_member's_sign": {"agree": 4, "disagree": 0}, "on_each_pair's_order": {"agree": 6, "disagree": 0}, "mean_difference": -1.4, "mean_absolute_difference_as_percent_of_the_mean_size": 14.7, "mean_absolute_difference_in_changes_between_members_as_percent_of_their_mean_size": 34.8}}}, {"quantity": "the wurtzite phase's thickness coupling kt², in %", "methods_and_checks": ["DFT, for one domain at 0 K, from structures that the learned potential PET-MAD proposed. Each functional has its own relaxations. This quantity wasn't checked against measurements in ZnO."], "members": [{"member": "n = 0 (Zn32Mg16O48)", "r²SCAN+rVV10": 12.8, "r²SCAN": 11.7, "PBEsol": 11.2, "LDA": 11.9, "HSE06": 10.9}, {"member": "n = 1 (Zn29Mg16Al2O48)", "r²SCAN+rVV10": 14.0, "r²SCAN": 12.7, "PBEsol": 12.3, "LDA": 13.4, "HSE06": 11.5}, {"member": "n = 2 (Zn26Mg16Al4O48)", "r²SCAN+rVV10": 21.2, "r²SCAN": 18.2, "PBEsol": 18.1, "LDA": 20.3, "HSE06": 16.1}, {"member": "n = 3 (Zn23Mg16Al6O48)", "r²SCAN+rVV10": 18.5, "r²SCAN": 16.6, "PBEsol": 16.5, "LDA": 18.0, "HSE06": 15.1}], "agreement": {"margin": 0.15, "all methods": {"on_each_member's_sign": {"agree": 4, "disagree": 0}, "on_each_pair's_order": {"agree": 6, "disagree": 0}}, "r²SCAN against r²SCAN+rVV10": {"on_each_member's_sign": {"agree": 4, "disagree": 0}, "on_each_pair's_order": {"agree": 6, "disagree": 0}, "mean_difference": -1.83, "mean_absolute_difference_as_percent_of_the_mean_size": 11.0, "mean_absolute_difference_in_changes_between_members_as_percent_of_their_mean_size": 21.2}, "PBEsol against r²SCAN+rVV10": {"on_each_member's_sign": {"agree": 4, "disagree": 0}, "on_each_pair's_order": {"agree": 6, "disagree": 0}, "mean_difference": -2.1, "mean_absolute_difference_as_percent_of_the_mean_size": 12.6, "mean_absolute_difference_in_changes_between_members_as_percent_of_their_mean_size": 16.2}, "LDA against r²SCAN+rVV10": {"on_each_member's_sign": {"agree": 4, "disagree": 0}, "on_each_pair's_order": {"agree": 6, "disagree": 0}, "mean_difference": -0.725, "mean_absolute_difference_as_percent_of_the_mean_size": 4.4, "mean_absolute_difference_in_changes_between_members_as_percent_of_their_mean_size": 5.1}, "HSE06 against r²SCAN+rVV10": {"on_each_member's_sign": {"agree": 4, "disagree": 0}, "on_each_pair's_order": {"agree": 6, "disagree": 0}, "mean_difference": -3.22, "mean_absolute_difference_as_percent_of_the_mean_size": 19.4, "mean_absolute_difference_in_changes_between_members_as_percent_of_their_mean_size": 35.4}}}, {"quantity": "the wurtzite phase's C33, in GPa", "methods_and_checks": ["DFT, for one domain at 0 K, from structures that the learned potential PET-MAD proposed. Each functional has its own relaxations. Against measurements, the stiffness of stress-free cells in r²SCAN+rVV10 had errors of −19 to +14% (5 values) in ZnO and its alloys."], "members": [{"member": "n = 0 (Zn32Mg16O48)", "r²SCAN+rVV10": 197.0, "r²SCAN": 197.0, "PBEsol": 190.0, "LDA": 206.0, "HSE06": 198.0}, {"member": "n = 1 (Zn29Mg16Al2O48)", "r²SCAN+rVV10": 182.0, "r²SCAN": 183.0, "PBEsol": 176.0, "LDA": 189.0, "HSE06": 185.0}, {"member": "n = 2 (Zn26Mg16Al4O48)", "r²SCAN+rVV10": 150.0, "r²SCAN": 156.0, "PBEsol": 148.0, "LDA": 155.0, "HSE06": 160.0}, {"member": "n = 3 (Zn23Mg16Al6O48)", "r²SCAN+rVV10": 155.0, "r²SCAN": 158.0, "PBEsol": 150.0, "LDA": 158.0, "HSE06": 161.0}], "agreement": {"margin": 1.5, "all methods": {"on_each_member's_sign": {"agree": 4, "disagree": 0}, "on_each_pair's_order": {"agree": 5, "disagree": 0, "too_close_to_tell": 1}}, "r²SCAN against r²SCAN+rVV10": {"on_each_member's_sign": {"agree": 4, "disagree": 0}, "on_each_pair's_order": {"agree": 6, "disagree": 0}, "mean_difference": 2.5, "mean_absolute_difference_as_percent_of_the_mean_size": 1.5, "mean_absolute_difference_in_changes_between_members_as_percent_of_their_mean_size": 11.9}, "PBEsol against r²SCAN+rVV10": {"on_each_member's_sign": {"agree": 4, "disagree": 0}, "on_each_pair's_order": {"agree": 6, "disagree": 0}, "mean_difference": -5.0, "mean_absolute_difference_as_percent_of_the_mean_size": 2.9, "mean_absolute_difference_in_changes_between_members_as_percent_of_their_mean_size": 9.5}, "LDA against r²SCAN+rVV10": {"on_each_member's_sign": {"agree": 4, "disagree": 0}, "on_each_pair's_order": {"agree": 6, "disagree": 0}, "mean_difference": 6.0, "mean_absolute_difference_as_percent_of_the_mean_size": 3.5, "mean_absolute_difference_in_changes_between_members_as_percent_of_their_mean_size": 11.9}, "HSE06 against r²SCAN+rVV10": {"on_each_member's_sign": {"agree": 4, "disagree": 0}, "on_each_pair's_order": {"agree": 5, "disagree": 0, "too_close_to_tell": 1}, "mean_difference": 5.0, "mean_absolute_difference_as_percent_of_the_mean_size": 2.9, "mean_absolute_difference_in_changes_between_members_as_percent_of_their_mean_size": 17.9}}}]}